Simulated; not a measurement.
{"formula": "FrRbBr2", "space_group": "R-3m", "property": "spin–orbit splittings at the band edges", "method": {"name": "r²SCAN with spin–orbit coupling", "program": "dft", "known_error": "In our tests on 11 semiconductors with no atom heavier than tellurium, r²SCAN's split-off energies were typically 5% under the measured ones (in Carrier and Wei, arXiv:cond-mat/0403409), while its gaps are usually too narrow, and its spin splittings have had only one test against measurement (Sakano et al., arXiv:1205.3005)."}, "notes": ["The bands, and so the gap, were made self-consistent with spin–orbit coupling, with no atom moved.", "The crystal has an inversion, which with time reversal keeps every level twofold, so no band's spins are split.", "The remaining notes are on the crystal's structure and ground state.", "Rough estimates, from structures that learned potentials relaxed, put some other structures of this formula higher, and DFT didn't calculate them.", "Nearly all the compounds of Fr from which the hull is built are copies of like elements' compounds, so a missing competing phase is likelier than usual.", "The gap of a halide in r²SCAN+rVV10 is typically 25 to 35% too narrow, by our tests.", "With spin–orbit coupling a gap in r²SCAN+rVV10 is usually too narrow, so it needn't be nearer the real one than the gap without."], "structure": {"cell": {"a": 4.989, "c": 24.927}, "sites": [["Fr", "3a", 0, 0, 0], ["Rb", "3b", 0, 0, 0.5], ["Br", "6c", 0, 0, 0.2426]], "relaxed_in": "r²SCAN+rVV10", "starting_structure": "a guess, made by putting other elements into another crystal's structure, with its cell estimated from like compounds, by learned potentials and a fit to DFT's volumes"}, "values": {"r²SCAN_gap_without_the_coupling_eV": 4.66, "r²SCAN_gap_with_the_coupling_eV": 4.48, "valence_top_at": "Γ", "conduction_bottom_at": "Γ", "valence_spin_splitting_meV": 0, "valence_spin_splitting_coefficient_α_eV_Å": 0, "conduction_spin_splitting_meV": 0, "conduction_spin_splitting_coefficient_α_eV_Å": 0}, "ground_state": {"method": "r²SCAN+rVV10", "program": "dft", "energy_above_hull_meV_per_atom": 34, "magnetic_order": "none"}, "notes_on_the_results": {"notes": ["Without the coupling, the valence edge at Γ has three levels within 24 meV. With it, the second pair of levels there lies 29 meV lower than the first, and the third 414 meV lower. The closest fit to one threefold level has a split-off energy of 399 meV. That doesn't count as a value, since without the coupling another level lies 354 meV lower, and the coupling here may be strong enough to mingle the two.", "Without the coupling, the conduction edge isn't a threefold level that lies clear of the other bands, so it gets no split-off energy."]}, "run_times": {"this_property": ["r²SCAN single point, 2 runs (4 atoms): 7 s (64 k-points) and 10 s (256 k-points) on 4 vCPUs (Intel Xeon).", "r²SCAN single point with band energies, 2 runs (4 atoms, 64 k-points): 10 s (bands at 3 k-points) and 12 s (bands at 56 k-points) on 4 vCPUs (Intel Xeon).", "r²SCAN+SOC single point with band energies (4 atoms, 64 k-points, with a search for the band edges over many further k-points): 26 s on 16 vCPUs (Intel Xeon).", "Together these used 9.5 vCPU-minutes."]}}